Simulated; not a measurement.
{"formula": "Zn3BeSe4", "space_group": "P-43m", "property": "Seebeck coefficient against doping and temperature", "of": {"carriers": "holes"}, "method": {"name": "Boltzmann equation at a constant relaxation time, on HSE06's bands with spin–orbit coupling, as our own script fitted them to its levels and r²SCAN's", "program": "The DFT code and BoltzTraP2 26.3.1", "known_error": "In our only tests with gaps over 1 eV in r²SCAN, on three oxides and TiCoSb, whose gaps reach 2.2 eV, it fell short of all 14 measured coefficients, typically by a third."}, "notes": ["BoltzTraP2 interpolated the bands from 75 k-points that symmetry leaves distinct, and misses further points near the edges by about 1 meV.", "Each mass is that of one parabolic band with as many holes and the same conductivity or Seebeck coefficient.", "While one sign of carrier conducts, the coefficient depends on how the relaxation time changes with energy, and not on its length. The second set of values has scattering in proportion to the density of states, which in doped crystals missed measurements by more, nearly always falling short, and sometimes had the wrong sign.", "Doping only moves the Fermi level in the static crystal's bands, which is crude at 10²¹ per cm³. Phonon drag and polarons are left out, and whether the crystal can be so doped or so heated isn't calculated.", "The remaining notes are on the crystal's structure and ground state.", "The gap in r²SCAN is typically 20 to 30% too narrow, by our tests."], "caution": "Some of these results are doubtful; see the notes after them.", "values": {"net_doping_per_cm3": [1e+18, 1e+19, 1e+20, 1e+21], "seebeck_coefficient_microvolt_per_K": {"300 K": [513, 317, 141, 46], "600 K": [614, 417, 228, 91], "900 K": [680, 482, 289, 132]}, "seebeck_coefficient_with_scattering_by_density_of_states_microvolt_per_K": {"300 K": [456, 262, 96, 20], "600 K": [550, 353, 167, 42], "900 K": [607, 409, 218, 68]}, "conductivity_over_relaxation_time_1e18_per_ohm_m_s": {"300 K": [0.038, 0.38, 3.7, 32], "600 K": [0.036, 0.36, 3.5, 32], "900 K": [0.034, 0.34, 3.4, 31]}, "fermi_level_below_the_valence_band_top_eV": {"300 K": [-0.09, -0.03, 0.06, 0.26], "600 K": [-0.24, -0.12, 0.02, 0.25], "900 K": [-0.41, -0.23, -0.04, 0.23]}, "conductivity_mass_in_electron_masses": {"300 K": [0.73, 0.73, 0.76, 0.87], "600 K": [0.78, 0.78, 0.8, 0.89], "900 K": [0.82, 0.83, 0.84, 0.9]}, "seebeck_mass_in_electron_masses": {"300 K": [1.2, 1.2, 1.2, 1.6], "600 K": [1.3, 1.3, 1.3, 1.6], "900 K": [1.4, 1.4, 1.4, 1.7]}, "highest_power_factor_over_relaxation_time_1e10_W_per_m_K2_s": {"300 K": 7.5, "600 K": 26, "900 K": 54}, "doping_at_that_power_factor_per_cm3": {"300 K": 1e+20, "600 K": 1e+21, "900 K": 1e+21}, "seebeck_coefficient_at_that_power_factor_microvolt_per_K": {"300 K": 120, "600 K": 91, "900 K": 132}, "with_a_coefficient_of_at_least_100_microvolt_per_K": {"highest_power_factor_over_relaxation_time_1e10_W_per_m_K2_s": {"600 K": 26}, "doping_at_that_power_factor_per_cm3": {"600 K": 8e+20}, "seebeck_coefficient_at_that_power_factor_microvolt_per_K": {"600 K": 100}}, "gap_of_these_bands_eV": 2.85}, "structure": {"cell": {"a": 5.54}, "sites": [["Zn", "3c", 0, 0.5, 0.5], ["Be", "1a", 0, 0, 0], ["Se", "4e", 0.2367, 0.2367, 0.2367]], "relaxed_in": "r²SCAN", "starting_structure": "a calculated one, made by putting other elements into a structure from the Materials Project or the Crystallography Open Database and relaxing it with the learned potential PET-OMat"}, "ground_state": {"method": "r²SCAN", "program": "dft", "energy_above_hull_meV_per_atom": 17, "magnetic_order": "none"}, "notes_on_the_results": {"notes": ["The bands are r²SCAN's, corrected by a fit to HSE06's own levels at 35 k-points. Near the edges the fit misses a point that is left out of it by about 1 meV, on average.", "The bands have a gap of 2.85 eV, against a gap of 2.35 eV in r²SCAN with spin–orbit coupling.", "Within 0.3 eV of their top, the valence bands have maxima at Γ (one valley, shared by 2 bands).", "The highest power factor is sought among the dopings of 10¹⁷ to 10²¹ per cm³ that give the coefficient the carriers' own sign, and leave the Fermi level within 0.5 eV of the gap. At 600 and 900 K it is still rising at one of those limits. At 600 K its coefficient is under 100 μV/K in size, so the carriers' own conduction of heat would leave a poor thermoelectric."]}, "run_times": {"this_property": ["r²SCAN+SOC single point with band energies, 4 runs (8 atoms, 54 k-points): from 12 s (bands at 2 k-points) to 24 s (bands at 19 k-points) on 4 vCPUs (AMD EPYC), summing to 65 s.", "r²SCAN+SOC single point with band energies, 2 runs (8 atoms, 54 k-points): 12 s (bands at 39 k-points) and 17 s (bands at 59 k-points) on 16 vCPUs (AMD EPYC).", "Gaussian-process model of a hybrid's correction to the bands, 3 runs: 1 s each on 4 vCPUs (AMD EPYC), summing to 3 s.", "HSE06+SOC single point with band energies, 2 runs (8 atoms, 3×3×3 k-mesh, light settings): 87 s (bands at 13 k-points) and 2.0 min (bands at 18 k-points) on 16 vCPUs (AMD EPYC).", "BoltzTraP2, band interpolation and Boltzmann transport (8 atoms, 18 bands, 75 irreducible k-points): 7 s on 4 vCPUs (AMD EPYC).", "BoltzTraP2, band interpolation and search for valleys (8 atoms, 18 bands, 75 irreducible k-points): 5 s on 4 vCPUs (AMD EPYC).", "Together these used 69 vCPU-minutes."]}}